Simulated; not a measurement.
{"property": "core-level binding energies and their shifts (XPS)", "surface": "Mo(110), with half a layer of O in threefold hollows (2×1)", "species": "imidazole (imidazole), adsorbed whole. 1 of its N is bonded to 2 Mo of the surface.", "structure_from": "r²SCAN+rVV10 in our DFT code relaxed it, after a search with a learned potential. It's the lowest structure found in which the adsorbate stays whole, but the search also met a lower product of a reaction. In that functional it lies at -1.44 eV from the clean slab and the free adsorbate.", "series": ["Core levels after adsorption of aromatic rings on Mo(110), with half a layer of O in threefold hollows (2×1), changing the ring", "Core levels after adsorption of imidazole on metals with adsorbed O, changing the metal, with its usual cover of O", "Core levels after adsorption of imidazole on the metals, nitrides and oxides that meet in selective deposition, changing the surface"], "slab": "The slab was cut from the bulk crystal, with 4 atomic layers. The lowest 2 are held at the bulk's places. Here its cell has 64 Mo, 8 O, 3 C, 2 N and 4 H in all, on 1.12 nm², which makes 0.89 of the added species per nm². The pattern of O is borrowed from W(110).", "definition": "A binding energy is the energy that takes one electron out of that atom's core shell, with the other electrons relaxed and the nuclei held, as in the main line of an X-ray photoelectron spectrum (XPS). It counts from the Fermi level. For a shift from a gas, the clean face's work function is added. A shift is this line less the other, so that a positive one is a higher binding energy. Its initial-state part is the change in the depth of the shell's Kohn–Sham level without a hole, and its final-state part is the rest, which is negative where the hole is better screened. Satellites, multiplets and vibrations are left out.", "method": "Plane-wave PAW DFT in VASP 6.6.1, in r²SCAN, RPBE and PBEsol, all on that one structure, with a cutoff of 450 eV, real-space projectors, Gaussian smearing of 0.15 eV, a Γ-centred 3×3 mesh, and the Coulomb kernel cut off across the vacuum. The PAW files are Mo_sv, O, C, N_GW and H. Each energy is the difference of two self-consistent total energies, with and without the hole (ΔSCF). The hole is spherical and has no spin, and the rest of the core is frozen. The runs have no spin. The electron goes to the Fermi level. Our own classical correction, for a charge and its mirror image with the calculated dipole, takes out the repulsion of the hole's periodic images. Charges are Bader's, from critic2, and count the hole's own. They're only a rough guide to a shift, since a hole makes its atom's basin swell, and the border between two atoms of one element moves easily. So a species' gain of Bader electrons overstates what the hole draws from the slab, most of all where its atom is bonded to the surface. A bond here is a distance within about 0.4 Å of the sum of two covalent radii.", "scale": "The calculation gives only differences, so each functional is made to match one measured line of each element, which no shift depends on: N 1s at 405.52 eV in NH3 gas (as given by Jana and Herbert, 2023); C 1s at 290.84 eV in CH4 gas (as given by Wang and Chong, 2025); Mo 3d5/2 at 227.9 eV from the Fermi level in molybdenum (as given by the X-Ray Data Booklet).", "known_errors": "Our lab check was on faces of metals, clean and with atoms or small molecules. r²SCAN missed 19 measured shifts of the substrate's own top atoms by 0.07 eV on average, or 20% of their mean size (RPBE by 0.06 eV and PBEsol by 0.06 eV), and by 0.1 at most, and had the right sign in 15 of the 15 of 0.2 eV or more. It missed 34 binding energies by 0.20 eV on average, or 0.05% (RPBE by 0.26 eV and PBEsol by 0.27 eV), and by 0.7 at most. In a change of those from one species or surface to another it missed by 0.29 eV, or 23% of the changes' mean size. That met our own marks. It had no case like this one, with such a species on this sort of substrate, so these values' errors may be larger. On the molecules by which we chose the PAW files, r²SCAN's shifts differed on average from those of all-electron PySCF, whose whole core relaxes, by 0.04 eV for N (1%; 8 molecules; 0.02 eV in the final-state part alone), 0.05 eV for C (1%; 10 molecules; 0.03 eV in the final-state part alone) and 0.17 eV for Mo (3%; 4 molecules; 0.04 eV in the final-state part alone). In tests on Al, Cu or Ru, a line moved by 0.02 eV on average and 0.07 at most with the holes twice as far apart, at the same coverage (6 holes, in PBEsol); by 0.01 eV on average and 0.02 at most with a finer k-mesh (6 holes, in PBEsol); by 0.04 eV on average and 0.14 at most with a cutoff of 600 eV and exact projectors (6 holes, in r²SCAN). At the top of a tall species the holes' distance moved one by 0.11 eV. No thicker slab of a metal was tested. No shift of a surface species from a free molecule was checked against measurements, and such a one also has the error of the face's vacuum level. The lines are for this coverage, and include the field of the species in the other cells. In three PBEsol tests outside metals, a quarter of the coverage moved a line by 0.14 to 0.37 eV, or 14 to 27% of the species' change to the vacuum level. A line also depends on its structure: bonds 0.02 Å shorter moved one molecule's Hf 4f by 0.22 eV.", "substrate": {"about": "Its own lines are of a hole in a supercell of 64 atoms of the bulk crystal, at the slab's calculated lattice. The scales' crystals have lattices of their own, so even a pure metal's line can differ a little from the one that sets its scale.", "binding_energy_eV": {"Mo 3d5/2": {"r²SCAN": 227.9, "RPBE": 227.9, "PBEsol": 227.9}}, "clean_face's_work_function_eV": {"r²SCAN": 5.09, "RPBE": 4.9, "PBEsol": 5.16}, "work_function_with_the_species_in_r²SCAN_eV": 3.45}, "lines": [{"line": "N 1s", "atom": "N1", "which_is": "N in imidazole, bonded to 2 C, and to 2 Mo of the surface", "atoms_like_it_with_itself": 1, "bond_lengths_ang": {"C": [1.34, 1.39], "surface Mo": [2.3, 2.5]}, "height_over_the_clean_face's_outermost_heavy_atom_ang": 1.0, "binding_energy_eV": {"r²SCAN": 399.74, "RPBE": 399.69, "PBEsol": 399.83}, "shifts": [{"from": "free imidazole's N bonded to 2 C", "eV": {"r²SCAN": 0.51, "RPBE": 0.34, "PBEsol": 0.54}, "initial-state_part_in_r²SCAN_eV": 3.55, "final-state_part_in_r²SCAN_eV": -3.04}], "in_r²SCAN": {"bader_charge_without_and_with_the_hole_e": [-1.33, -1.23], "species'_gain_of_bader_electrons_with_the_hole": 0.67, "correction_for_the_hole's_images_already_included_eV": -0.01}}, {"line": "C 1s", "atom": "C2", "which_is": "C in imidazole, bonded to H and 2 N", "atoms_like_it_with_itself": 1, "bond_lengths_ang": {"H": [1.08], "N": [1.34, 1.34]}, "height_over_the_clean_face's_outermost_heavy_atom_ang": 1.6, "binding_energy_eV": {"r²SCAN": 286.28, "RPBE": 286.15, "PBEsol": 286.25}, "shifts": [{"from": "free imidazole's C bonded to H and 2 N", "eV": {"r²SCAN": -0.54, "RPBE": -0.73, "PBEsol": -0.55}, "initial-state_part_in_r²SCAN_eV": 2.67, "final-state_part_in_r²SCAN_eV": -3.21}], "in_r²SCAN": {"bader_charge_without_and_with_the_hole_e": [1.04, -0.28], "species'_gain_of_bader_electrons_with_the_hole": 0.81, "correction_for_the_hole's_images_already_included_eV": -0.01}}, {"line": "N 1s", "atom": "N3", "which_is": "N in imidazole, bonded to H and 2 C", "atoms_like_it_with_itself": 1, "bond_lengths_ang": {"H": [1.01], "C": [1.34, 1.37]}, "height_over_the_clean_face's_outermost_heavy_atom_ang": 2.7, "binding_energy_eV": {"r²SCAN": 401.28, "RPBE": 401.19, "PBEsol": 401.23}, "shifts": [{"from": "free imidazole's N bonded to H and 2 C", "eV": {"r²SCAN": -0.37, "RPBE": -0.54, "PBEsol": -0.41}, "initial-state_part_in_r²SCAN_eV": 2.32, "final-state_part_in_r²SCAN_eV": -2.69}], "in_r²SCAN": {"bader_charge_without_and_with_the_hole_e": [-1.32, -1.25], "species'_gain_of_bader_electrons_with_the_hole": 0.73, "correction_for_the_hole's_images_already_included_eV": -0.04}}, {"line": "C 1s", "atom": "C4", "which_is": "C in imidazole, bonded to H, C and N", "atoms_like_it_with_itself": 2, "bond_lengths_ang": {"H": [1.08], "C": [1.36], "N": [1.39]}, "height_over_the_clean_face's_outermost_heavy_atom_ang": 1.7, "binding_energy_eV": {"r²SCAN": 285.61, "RPBE": 285.51, "PBEsol": 285.57}, "shifts": [{"from": "free imidazole's C bonded to H, C and N (the one at 290.84 eV in r²SCAN, 1.37 and 1.37 Å from its heavy neighbours)", "eV": {"r²SCAN": -0.13, "RPBE": -0.34, "PBEsol": -0.2}, "initial-state_part_in_r²SCAN_eV": 2.47, "final-state_part_in_r²SCAN_eV": -2.6}], "in_r²SCAN": {"bader_charge_without_and_with_the_hole_e": [0.43, -0.82], "species'_gain_of_bader_electrons_with_the_hole": 0.63, "range_of_the_like_atoms'_initial-state_shifts_from_this_one_eV": [0.0, 0.32], "correction_for_the_hole's_images_already_included_eV": -0.03}}, {"line": "Mo 3d5/2", "atom": "Mo5", "which_is": "surface Mo bonded to O and 10 Mo, and to N of the species", "atoms_like_it_with_itself": 1, "bond_lengths_ang": {"O": [2.05], "Mo": "2.58 to 3.18", "species N": [2.5]}, "height_over_the_clean_face's_outermost_heavy_atom_ang": -1.1, "binding_energy_eV": {"r²SCAN": 228.12, "RPBE": 228.08, "PBEsol": 228.08}, "shifts": [{"from": "the substrate's own line", "eV": {"r²SCAN": 0.23, "RPBE": 0.18, "PBEsol": 0.19}, "initial-state_part_in_r²SCAN_eV": 0.36, "final-state_part_in_r²SCAN_eV": -0.13}], "in_r²SCAN": {"bader_charge_without_and_with_the_hole_e": [0.47, 0.03], "correction_for_the_hole's_images_already_included_eV": 0.0}}, {"line": "Mo 3d5/2", "atom": "Mo6", "which_is": "surface Mo bonded to 2 O and 10 Mo, and to N of the species", "atoms_like_it_with_itself": 1, "bond_lengths_ang": {"O": [2.05, 2.09], "Mo": "2.58 to 3.24", "species N": [2.3]}, "height_over_the_clean_face's_outermost_heavy_atom_ang": -1.0, "binding_energy_eV": {"r²SCAN": 228.41, "RPBE": 228.36, "PBEsol": 228.37}, "shifts": [{"from": "the substrate's own line", "eV": {"r²SCAN": 0.52, "RPBE": 0.47, "PBEsol": 0.47}, "initial-state_part_in_r²SCAN_eV": 0.59, "final-state_part_in_r²SCAN_eV": -0.07}], "in_r²SCAN": {"bader_charge_without_and_with_the_hole_e": [0.79, 0.32], "correction_for_the_hole's_images_already_included_eV": 0.0}}], "agreement_of_the_functionals": {"shifts_whose_sign_they_agree_on": 6, "shifts_whose_sign_they_disagree_on": 0, "their_mean_span": "0.14 eV, or 38% of the shifts' mean size"}, "clean_face's_top_atoms'_binding_energies_in_r²SCAN_eV": ["Mo bonded to 2 O and 10 Mo, 1.1 Å deep: 228.29", "Mo bonded to O and 10 Mo, 1.2 Å deep: 228.05", "Mo bonded to 14 Mo, 3.4 Å deep: 228.01"], "structure": {"about": "In Å, with z along the outward normal. The atoms with lines are numbered, and the rest of the species and the slab's nearest atoms follow.", "cell_ang": [[10.891, 0.0, 0.0], [-3.63, 10.268, 0.0], [0.0, 0.0, 22.0]], "atoms": ["N1 0.00 0.00 0.00", "C2 0.68 -0.95 0.65", "N3 1.29 -0.43 1.73", "C4 0.18 1.16 0.73", "Mo5 1.38 -0.14 -2.08", "Mo6 -1.19 -0.19 -1.96", "C 0.99 0.91 1.79", "H -0.29 2.09 0.44", "H 1.39 1.56 2.55", "H 1.91 -0.93 2.33", "H 0.68 -2.00 0.42", "O 2.83 0.73 -0.92", "O -2.68 0.75 -0.92", "O -1.77 -1.92 -0.93", "Mo 2.29 -2.67 -2.14", "Mo 2.39 1.11 -4.27", "Mo -2.14 2.35 -2.08", "Mo 0.54 -1.45 -4.32", "Mo 0.47 2.51 -2.17", "Mo -0.35 -2.80 -2.10", "Mo -0.36 1.10 -4.31", "Mo -2.17 -1.47 -4.29", "Mo 4.23 -0.22 -2.06", "O 1.91 3.30 -0.95", "Mo -4.06 -0.10 -2.12", "O 3.70 -1.85 -0.93", "Mo 3.31 2.34 -2.07", "O -0.83 -4.42 -0.95", "Mo -3.17 -2.66 -2.15", "Mo 3.28 -1.45 -4.27", "Mo -3.05 1.09 -4.27"]}, "run_times": ["the ground state of a slab in VASP, in PBEsol and then RPBE and then r²SCAN (81 atoms): 2,917 s on 16 vCPUs (AMD EPYC).", "a core hole of a slab in VASP, in PBEsol and then RPBE and then r²SCAN, 6 runs (81 atoms): 2,636 to 5,136 s each on 16 vCPUs (AMD EPYC, Intel Xeon)."]}